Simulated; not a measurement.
{"formula": "Na2LiAlSb2", "space_group": "Ibam", "property": "effective masses", "method": {"name": "r²SCAN+rVV10 without spin–orbit coupling or phonons, as the bare bands' conductivity masses, averaged over each edge's carriers at 300 K", "program": "The DFT code and BoltzTraP2 26.3.1", "known_error": "In our tests against HSE06 with spin–orbit coupling, r²SCAN's mean masses were 8% off for the electrons of 12 semiconductors and 13% off for the holes of nine, which were mostly too light."}, "notes": ["A carrier's mass is the harmonic mean over directions.", "The distance to the next band is the least at one k-point, among the states within 0.1 eV of the edge.", "Spin–orbit coupling on its heavy atoms can change the masses markedly.", "Coordinates of k are in the reciprocal axes of the conventional cell.", "The remaining notes are on the crystal's structure and ground state.", "Without spin–orbit coupling, a narrow gap in r²SCAN+rVV10 of a compound of Sb, Te, Hg or Tl can be too wide as well as too narrow.", "With spin–orbit coupling a gap in r²SCAN+rVV10 is usually too narrow, so it needn't be nearer the real one than the gap without."], "values": {"electron_mass_mₑ": 0.57, "electron_masses_by_direction_mₑ": {"along a": 0.46, "along b": 0.52, "along c": 0.87}, "electron_density_of_states_mass_mₑ": 0.91, "effective_density_of_conduction_states_at_300_K_per_cm3": 2.2e+19, "conduction_bottom_at": "near k = (0, 1, 0.14)", "distance_to_the_next_conduction_band_eV": 0.79, "hole_mass_mₑ": 0.51, "hole_masses_by_direction_mₑ": {"along a": 0.38, "along c": 0.38, "along b": 1.6}, "hole_density_of_states_mass_mₑ": 1.6, "effective_density_of_valence_states_at_300_K_per_cm3": 5.2e+19, "valence_top_at": "Γ", "distance_to_the_next_valence_band_eV": 0.0}, "structure": {"cell": {"a": 6.241, "b": 14.727, "c": 6.5}, "sites": [["Na", "8j", 0.2355, 0.1742, 0], ["Li", "4a", 0, 0, 0.25], ["Al", "4b", 0.5, 0, 0.25], ["Sb", "8j", 0.2325, 0.39, 0]], "relaxed_in": "r²SCAN+rVV10", "starting_structure": "a calculated one from the Alexandria database"}, "ground_state": {"method": "r²SCAN+rVV10", "program": "dft", "energy_above_hull_meV_per_atom": 0, "magnetic_order": "none"}, "run_times": {"this_property": ["r²SCAN+rVV10 single point with band energies, 6 runs (12 atoms, 75 k-points): from 12 s (bands at 40 k-points) to 29 s (bands at 320 k-points) on 16 vCPUs (Intel Xeon), summing to 1.9 min.", "BoltzTraP2, band interpolation and Boltzmann transport (12 atoms, 4 bands, 755 irreducible k-points): 14 s on 4 vCPUs (AMD EPYC).", "Together these used 31 vCPU-minutes."]}}